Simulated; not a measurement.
{"formula": "Eu2HoTaO6", "space_group": "P2_1/c", "property": "effective masses", "method": {"name": "r²SCAN without spin–orbit coupling or phonons, as the bare bands' conductivity masses, averaged over each edge's carriers at 300 K", "program": "Our DFT code and BoltzTraP2 26.3.1", "known_error": "We have no test on magnets or on bands as narrow as its holes', whose masses depend strongly on the functional, and whose real carriers often hop as small polarons."}, "notes": ["A carrier's mass is the harmonic mean over directions.", "The distance to the next band is the least at one k-point, among the states within 0.1 eV of the edge.", "Spin–orbit coupling on its heavy atoms can change the masses markedly.", "Real 4f levels, which are left out, can lie within the gap, and then take the place of a band edge.", "The moments are held in their order, which a real crystal may have lost at 300 K. Another order, even of nearly the same energy, can halve or double a heavy mass.", "Values are capped at 50 mₑ. A heavier mass is only rough, and the interpolation's noise can make it far too light.", "r²SCAN puts europium's filled 4f states too high, so the holes here may be theirs where a real crystal's aren't.", "Coordinates of k are in the reciprocal axes of the conventional cell.", "The remaining notes are on the crystal's structure and ground state.", "Ho is calculated as trivalent, with its 4f electrons held in the core, so their moment and levels are left out. Its PAW file is pslibrary's, regenerated with an added f projector that was set by agreement with VASP.", "r²SCAN can make the volume of a compound of divalent Eu 5% too small.", "r²SCAN puts europium's filled 4f states too high, so the real gap may be much wider than r²SCAN's.", "r²SCAN can choose the wrong magnetic order, or give one to a crystal that really has none."], "caution": "Some of these results are doubtful; see the notes after them.", "structure": {"cell": {"a": 5.75, "b": 5.871, "c": 9.983, "beta": 124.93}, "sites": [["Eu", "4e", 0.2621, 0.0456, 0.7497], ["Ho", "2a", 0, 0, 0], ["Ta", "2d", 0.5, 0, 0.5], ["O", "4e", 0.1738, 0.0275, 0.2649], ["O", "4e", 0.2694, 0.6962, 0.0464], ["O", "4e", 0.3582, 0.2233, 0.0509]], "relaxed_in": "r²SCAN", "starting_structure": "a calculated one from the Materials Project"}, "values": {"electron_mass_mₑ": 1.1, "electron_masses_by_direction_mₑ": {"along b": 0.87, "at 10° from [10−1]": 1.2, "at 26° from [101]": 1.4}, "electron_density_of_states_mass_mₑ": 1.2, "effective_density_of_conduction_states_at_300_K_per_cm3": 3.2e+19, "conduction_bottom_at": "Γ", "distance_to_the_next_conduction_band_of_its_spin_eV": 0.02, "hole_mass_mₑ": "over 50", "hole_masses_by_direction_mₑ": {"at 5° from a": "over 50", "along b": "over 50", "at 5° from the normal to the ab plane": "over 50"}, "hole_density_of_states_mass_mₑ": 50, "effective_density_of_valence_states_at_300_K_per_cm3": 8.9e+21, "valence_top_at": "zone-boundary point k = (0, 0.5, 0.5)", "distance_to_the_next_valence_band_of_its_spin_eV": 0.0}, "ground_state": {"method": "r²SCAN", "program": "our DFT code", "energy_above_hull_meV_per_atom": 0, "magnetic_order_without_the_4f_moments_of_Ho": "antiferromagnetic"}, "notes_on_the_results": {"notes": ["Holes, whose edge lies at the zone-boundary point k = (0, 0.5, 0.5): 91 mₑ at 5° from a, 180 along b and 240 at 5° from the normal to the ab plane, with a harmonic mean of 140. Their density-of-states mass, with all bands and valleys, is 50.0 mₑ. Two bands of one spin meet at the edge.", "The gap of these bands, 0.58 eV, is well under HSE06's, 2.09, so their edges may be other states than the real ones, or have other shapes.", "The remaining notes are on the crystal's structure and ground state.", "Learned potentials relaxed some other structures of this formula and put them higher, and DFT didn't calculate them, so one may still be lower.", "Going by its formulas, the lowest mixture of competing phases holds more trivalent Eu than the crystal does. r²SCAN binds that ion too weakly, and so puts the crystal too low against that mixture.", "A further run in VASP shows that spin–orbit coupling may open, close or invert a gap in the ground state."]}, "run_times": {"this_property": ["Our DFT code, r²SCAN single point with band energies, 5 runs (20 atoms, 150 k-points, spin-polarised): from 59 s (bands at 63 k-points) to 2.0 min (bands at 320 k-points) on 16 vCPUs (AMD EPYC), summing to 7.8 min.", "BoltzTraP2, band interpolation and Boltzmann transport (20 atoms, 36 bands, 574 irreducible k-points): 11 s on 4 vCPUs (Intel Xeon).", "Together these used 2.1 vCPU-hours."]}}